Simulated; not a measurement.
{"reaction": "[Mn(C₆H₄O₂)(H₂O)₄] + C₆H₄O₂²⁻ ⇌ [Mn(C₆H₄O₂)₂(H₂O)]²⁻ + 3 H₂O", "what": "Binding of C₆H₄O₂²⁻, to give Mn(II) with 2 × catecholate, at a net charge of −2", "ligand": {"name": "catecholate", "as_a_neutral_molecule": "C₆H₆O₂", "SMILES_without_its_movable_protons,_and_with_its_donors_numbered": "[O-:1]c1ccccc1[O-:2]"}, "about": "An equilibrium in water at 25 °C and infinite dilution, of the sort that decides what wet etches, cleans and polishes dissolve and keep in solution. A complex here has one central atom, and is given in its lowest form found, with whatever number of bound waters that has. Ions and ligands are crossed to fill series, so many of these species would really precipitate, polymerise or react further, or form too slowly to be seen, and none of that is considered.", "series": ["Binding of C₆H₄O₂²⁻, to give M(II) with 2 × catecholate, at a net charge of −2", "Binding of L, with a charge of −2, to give Mn(II) with 2 × L, at a net charge of −2", "Binding of C₆H₄O₂²⁻, to give Mn(II) with n × catecholate, at a net charge of +2 − 2n"], "method": {"solvent": "There are two models of the water, both inside a continuum. The fuller one gives each solute 12 explicit outer waters, beyond any that are bound to its centre. The other has no outer waters. The continuum has no hydrogen bonds, and hydrates small or highly charged ions too weakly, so without outer waters a reaction that neutralises charge is often too favourable by many powers of ten.", "structures": "The learned potential OrbMol-v2, with a cheap continuum and corrections from DFT, searched the number of bound waters, the donors, the protons' places, the shape and the conformation. The lowest forms were then relaxed in B3LYP-D4 by PySCF, in C-PCM water with SMD's radii, with def2-SVP on H to F, def2-TZVP on heavier atoms (less the main groups' f functions), and diffuse functions on N, chalcogens and halogens. They were ranked by their free energy in ωB97M-V, the main method, less 8 kJ/mol for each bound water, which is our estimate of its gain from outer waters. The lowest was given outer waters, as were any close second and any likely form with one or two more bound waters, which may last only among outer ones. The lowest of those was then taken, by that method and the potential's vibrations, or by DFT's own where those were in doubt. It's used in every method. The model with no outer waters uses the form from which that cluster was begun, which needn't be its own lowest. Except under its clusters, a species is described below as it is with no outer waters.", "outer_waters": "The learned potential searched about 250 arrangements of the outer waters on that form, and B3LYP-D4 relaxed the whole of the likeliest cluster in which the solute keeps its protons and ligands. Its vibrations are from one-sided differences of DFT's forces, less the potential's estimate of their anharmonic error. A solute X has the chemical potential of X(H₂O)₁₂, less that of (H₂O)₁₂ at a twelfth of the liquid's concentration. One minimum so stands for the liquid's many arrangements. Bound waters may come off as it relaxes, which leaves more than 12 outer ones, and those further ones are subtracted at water's own chemical potential. The solute's conformation isn't searched again among the waters, so it may keep an inner hydrogen bond that they would really open. A free ligand, or an ion with only water's ligands, usually has the mean of two or three independent searches. Any CCSD(T) value with outer waters is ωB97M-V's, plus what CCSD(T) changes in the reaction without them, in which each proton is for this counted as H₃O⁺ less H₂O. There is none if a species has another form among the waters.", "free_energies": "All methods share the terms for nuclear motion: a rigid rotor with B3LYP-D4's unscaled harmonic vibrations, from differences of its forces, with Grimme's free-rotor entropy for modes under about 100 cm⁻¹. Small imaginary wavenumbers, which waters' nearly free turns often give, count as real. The terms include the spin's multiplicity and the symmetry number, which for a complex and its clusters is that of its donors on the nearest ideal polyhedron, halved if it's chiral and its ligand isn't. A linear complex has the whole molecule's, if that is larger. Other forms, conformers and orbital degeneracy aren't counted. Solutes are at 1 mol/L, and water is the pure liquid.", "stand_ins": "So it searched again, with a closed-shell element standing in for the centre, for the forms and outer waters of [Mn(C₆H₄O₂)₂(H₂O)]²⁻. DFT relaxed both results with the real element, and the second was taken if it was clearly lower or a new form.", "energies": "Final energies are single points by PySCF, in the def2-TZVPD basis with density fitting, in SMD's continuum of water at 25 °C, with SMD18's radii for Br and I and at least 2 Å for each metal. Elements past Kr have def2's scalar-relativistic core potentials, and there is no other relativity, no spin–orbit coupling and no counterpoise correction. The second continuum is C-PCM, with 1.2 times the van der Waals radii (1.32 Å for H, and at least 2.4 Å for metals) and no surface tensions. The values in a vacuum are on the same structures. There most ions with two or more negative charges don't bind their last electrons, which only the basis holds in. Open shells are unrestricted. Several fillings of the centre's open shell were tried where its levels lie close.", "water": "With outer waters, a water molecule's chemical potential is the step from (H₂O)₁₂ to (H₂O)₁₃, by the means of about 16 searches of each. Without them, it's that of one molecule in the continuum, at 55.34 mol/L.", "properties": "Charges, spins and Wiberg's bond orders are of ωB97M-V's orbitals in SMD, in intrinsic atomic orbitals that are built on the free atoms' Hartree–Fock orbitals. The frontier levels are that calculation's too, where the lowest empty one is often a diffuse state, and the dipole is about the centre of mass.", "tests": "Of 464 species that were searched again with twice the starts, 13 came out over 14 kJ/mol lower with outer waters, which is 2.5 powers of ten in a constant, and 13 as much higher. The largest fall was 25 kJ/mol. Of 925 searches of outer waters on ions that had several, 1 ended over 25 kJ/mol above their middle one, or the lower of two. Such a stray is left out, but wouldn't be noticed in a complex with a ligand, which nearly always has only one. In 189 reactions with no outer waters, ωB97M-V/def2-QZVPPD was 2.9 kJ/mol from the main method on average (4.2% of their free energies' mean size). In 189 reactions with no outer waters, ωB97M-V by Psi4 was 0.9 kJ/mol from the main method on average (1.3% of their free energies' mean size).", "runs": "The runs below include those on rival forms, whose warnings needn't apply to the forms that are used."}, "results": [{"model": "with 12 outer waters", "equation": "[Mn(C₆H₄O₂)(H₂O)₄] + C₆H₄O₂²⁻ ⇌ [Mn(C₆H₄O₂)₂(H₂O)]²⁻ + 3 H₂O", "known_error": "Against 553 binding constants that were measured, or follow from measured constants, ωB97M-V's values with 12 outer waters were 2.5 powers of ten off on average (50% of their mean size), with a mean error of +1.8. The other methods' average misses were: PBE0-D3(BJ) 3.3, r²SCAN-D4 2.9, CCSD(T) 2.5 (on 131). Between like-charged cases that differ only in the ion or the ligand, the 2741 changes were off by 67% of their measured mean size, and 92% of the 1754 of a power of ten or more had the right sign. Within one oxidation state, the 2708 changes were off by 67% of their measured mean size, and 92% of the 1736 of a power of ten or more had the right sign. The check of ωB97M-V, whose marks were 2 powers of ten, 50% and 85%, was missed. For the 172 with a ligand that we class, like this one, as binding by two donors, the mean error was +2.3, with a standard deviation of 1.8. For the 9 with this case's charges, the mean error was +1.2, with a standard deviation of 2.5. For the 22 with this ion, the mean error was +1.9, with a standard deviation of 3.3. For the 9 with this ligand, the mean error was +2.7, with a standard deviation of 2.2.", "scatter": "Independent searches of one solute's outer waters scatter by about 6 kJ/mol, which here is a standard deviation of about 1.5 in the value.", "log₁₀ K of binding": {"ωB97M-V": 7.5, "PBE0-D3(BJ)": 8.6, "r²SCAN-D4": 7.3}, "agreement": "The 3 methods agree in sign, and span 1.3, or 17% of ωB97M-V's value. They share the structures and the model of the water, whose errors aren't in that spread."}, {"model": "with no outer waters", "equation": "[Mn(C₆H₄O₂)(H₂O)₄] + C₆H₄O₂²⁻ ⇌ [Mn(C₆H₄O₂)₂(H₂O)]²⁻ + 3 H₂O", "known_error": "Against 553 binding constants that were measured, or follow from measured constants, ωB97M-V's values with no outer waters were 9.3 powers of ten off on average (185% of their mean size), with a mean error of +9.3. The other methods' average misses were: PBE0-D3(BJ) 10.0, r²SCAN-D4 10.1, LC-ωPBE-D3(BJ) 10.4, CCSD(T) 9.1 (on 188). Between like-charged cases that differ only in the ion or the ligand, the 2741 changes were off by 121% of their measured mean size, and 93% of the 1754 of a power of ten or more had the right sign. Within one oxidation state, the 2708 changes were off by 120% of their measured mean size, and 93% of the 1736 of a power of ten or more had the right sign. The check of ωB97M-V, whose marks were 2 powers of ten, 50% and 85%, was missed. For the 172 with a ligand that we class, like this one, as binding by two donors, the mean error was +9.8, with a standard deviation of 4.6. For the 9 with this case's charges, the mean error was +9.2, with a standard deviation of 4.6. For the 22 with this ion, the mean error was +7.7, with a standard deviation of 5.3. For the 9 with this ligand, the mean error was +15.7, with a standard deviation of 6.3.", "log₁₀ K of binding": {"ωB97M-V": 16.0, "PBE0-D3(BJ)": 16.8, "r²SCAN-D4": 16.3, "LC-ωPBE-D3(BJ)": 17.7}, "agreement": "The 4 methods agree in sign, and span 1.7, or 11% of ωB97M-V's value. They share the structures and the model of the water, whose errors aren't in that spread.", "in_another_continuum": {"ωB97M-V in C-PCM": 23.0}}], "free_energy's_parts_kJ_per_mol": {"ωB97M-V energy in a vacuum": -435.7, "ωB97M-V SMD solvation": 370.6, "B3LYP-D4 nuclear motion, with spin and symmetry": -25.9, "total with no outer waters": -91.1, "ωB97M-V change to the model with outer waters": 48.1, "total with 12 outer waters": -43.0}, "species": [{"species": "[Mn(C₆H₄O₂)(H₂O)₄]", "spin": "sextet", "spins_tried": ["sextet"], "ωB97M-V_⟨S²⟩": 8.752, "coordination_number": 6, "shape": "octahedral", "opposite_each_other": ["H₂O and H₂O", "H₂O and phenolic O of C₆H₄O₂", "H₂O and phenolic O of C₆H₄O₂"], "bonds_to_the_centre": [{"donor": "phenolic O of C₆H₄O₂", "B3LYP-D4_lengths_Å": [2.087, 2.094], "ωB97M-V_bond_orders": [0.24, 0.24]}, {"donor": "H₂O", "B3LYP-D4_lengths_Å": [2.263, 2.278, 2.302, 2.304], "ωB97M-V_bond_orders": [0.13, 0.13, 0.12, 0.12]}], "ωB97M-V_charges_e": {"Mn": 1.42, "C₆H₄O₂": -1.7, "H₂O, on average": 0.07}, "ωB97M-V_spin_on_the_centre": 4.78, "most_positive_proton": {"on": "O", "ωB97M-V_charge_e": 0.429, "B3LYP-D4_bond_length_Å": 0.97}, "ωB97M-V_levels_eV": {"highest filled": -6.934, "lowest empty": 0.519}, "ωB97M-V_dipole_D": 19.05, "ωB97M-V_SMD_solvation_energy_kJ_per_mol": -243.9, "B3LYP-D4_zero_point_energy_kJ_per_mol": 473.1, "symmetry_number": 2, "searched": {"relaxations by the learned potential": 352, "constitutions ranked by DFT": 39, "forms that DFT began to relax": 14}, "other_forms": [{"form": "[Mn(C₆H₄O₂)(H₂O)₃]", "spin": "sextet", "shape": "trigonal bipyramidal", "donors": {"phenolic O of C₆H₄O₂": 2, "H₂O": 3}, "free_energy_above_it_with_no_outer_waters_kJ_per_mol": {"ωB97M-V": 4.7, "PBE0-D3(BJ)": 0.8, "r²SCAN-D4": 4.9, "LC-ωPBE-D3(BJ)": -0.7}}, {"form": "[Mn(C₆H₅O₂)(OH)(H₂O)₂]", "spin": "sextet", "shape": "trigonal bipyramidal", "donors": {"phenolic OH of C₆H₅O₂": 1, "phenolic O of C₆H₅O₂": 1, "H₂O": 2, "OH": 1}, "the_ligands'_movable_protons_are_on": {"phenolic O, bound to the centre": 1}, "free_energy_above_it_with_no_outer_waters_kJ_per_mol": {"ωB97M-V": 18.9, "PBE0-D3(BJ)": 17.5, "r²SCAN-D4": 22.7, "LC-ωPBE-D3(BJ)": 12.3}}], "its_clusters_with_outer_waters": [{"hydrogen_bonds_given_to_the_outer_waters": 7, "hydrogen_bonds_taken_from_them": 5, "ωB97M-V_charge_on_them_e": 0.02, "B3LYP-D4_bonds_to_the_centre_Å": {"phenolic O of C₆H₄O₂": [2.149, 2.156], "H₂O": [2.222, 2.248, 2.259, 2.274]}, "ωB97M-V_chemical_potential_less_that_with_no_outer_waters_kJ_per_mol": -41.1}]}, {"species": "C₆H₄O₂²⁻", "spin": "singlet", "ωB97M-V_most_negative_donor's_charge_e": -0.92, "ωB97M-V_levels_eV": {"highest filled": -6.271, "lowest empty": 1.374}, "ωB97M-V_dipole_D": 12.17, "ωB97M-V_SMD_solvation_energy_kJ_per_mol": -926.7, "B3LYP-D4_zero_point_energy_kJ_per_mol": 218.0, "symmetry_number": 2, "searched": {"relaxations by the learned potential": 132, "constitutions ranked by DFT": 1, "forms that DFT began to relax": 3}, "its_clusters_with_outer_waters": [{"hydrogen_bonds_given_to_the_outer_waters": 0, "hydrogen_bonds_taken_from_them": 6, "ωB97M-V_charge_on_them_e": -0.68, "ωB97M-V_chemical_potential_less_that_with_no_outer_waters_kJ_per_mol": -67.7}, {"hydrogen_bonds_given_to_the_outer_waters": 0, "hydrogen_bonds_taken_from_them": 6, "ωB97M-V_charge_on_them_e": -0.68, "ωB97M-V_chemical_potential_less_that_with_no_outer_waters_kJ_per_mol": -67.4}, {"hydrogen_bonds_given_to_the_outer_waters": 0, "hydrogen_bonds_taken_from_them": 6, "ωB97M-V_charge_on_them_e": -0.65, "ωB97M-V_chemical_potential_less_that_with_no_outer_waters_kJ_per_mol": -65.4}]}, {"species": "[Mn(C₆H₄O₂)₂(H₂O)]²⁻", "spin": "sextet", "spins_tried": ["sextet"], "ωB97M-V_⟨S²⟩": 8.754, "coordination_number": 5, "shape": "distorted trigonal bipyramidal", "opposite_each_other": ["phenolic O of C₆H₄O₂ and phenolic O of C₆H₄O₂"], "bonds_to_the_centre": [{"donor": "phenolic O of C₆H₄O₂", "B3LYP-D4_lengths_Å": [2.076, 2.086, 2.088, 2.156], "ωB97M-V_bond_orders": [0.25, 0.24, 0.24, 0.19]}, {"donor": "H₂O", "B3LYP-D4_lengths_Å": [2.469], "ωB97M-V_bond_orders": [0.09]}], "ωB97M-V_charges_e": {"Mn": 1.39, "C₆H₄O₂, on average": -1.68, "H₂O": -0.03}, "ωB97M-V_spin_on_the_centre": 4.76, "most_positive_proton": {"on": "O", "ωB97M-V_charge_e": 0.414, "B3LYP-D4_bond_length_Å": 0.97}, "ωB97M-V_levels_eV": {"highest filled": -6.826, "lowest empty": 0.91}, "ωB97M-V_dipole_D": 3.54, "ωB97M-V_SMD_solvation_energy_kJ_per_mol": -707.6, "B3LYP-D4_zero_point_energy_kJ_per_mol": 511.6, "symmetry_number": 1.0, "searched": {"relaxations by the learned potential": 528, "constitutions ranked by DFT": 62, "forms that DFT began to relax": 18}, "other_forms": [{"form": "[Mn(C₆H₄O₂)₂]²⁻", "spin": "sextet", "shape": "tetrahedral", "donors": {"phenolic O of C₆H₄O₂": 4}, "free_energy_above_it_with_no_outer_waters_kJ_per_mol": {"ωB97M-V": -5.6, "PBE0-D3(BJ)": -7.7, "r²SCAN-D4": -4.2, "LC-ωPBE-D3(BJ)": -11.6}}, {"form": "[Mn(C₆H₄O₂)₂(H₂O)₂]²⁻", "spin": "sextet", "shape": "square pyramidal", "donors": {"phenolic O of C₆H₄O₂": 3, "H₂O": 2}, "free_energy_above_it_with_no_outer_waters_kJ_per_mol": {"ωB97M-V": 17.5, "PBE0-D3(BJ)": 14.1, "r²SCAN-D4": 9.9, "LC-ωPBE-D3(BJ)": 20.3}}], "B3LYP-D4_harmonic_wavenumbers_cm⁻¹": "14 22 26 39 74 89 98 134 176 187 198 229 241 286 312 315 323 406 458 472 475 480 512 519 586 586 593 598 610 610 735 750 751 760 762 791 795 860 862 870 873 928 929 968 970 1043 1044 1103 1104 1139 1140 1225 1226 1275 1282 1285 1286 1348 1351 1465 1466 1509 1512 1568 1604 1604 1610 1614 3148 3150 3153 3155 3164 3166 3179 3180 3353 3809", "B3LYP-D4_atoms_Å": "Mn 0.000 0.000 0.000; O -0.283 -0.379 -2.021; C 0.645 0.193 -2.797; C 0.648 0.068 -4.196; C 1.635 0.686 -4.983; C 2.639 1.441 -4.374; C 2.657 1.577 -2.974; C 1.684 0.967 -2.169; O 1.674 1.074 -0.832; H -0.144 -0.525 -4.666; H 1.612 0.570 -6.071; H 3.412 1.926 -4.977; H 3.440 2.166 -2.486; O -1.706 -0.425 1.123; C -1.452 -1.316 2.087; C -2.434 -1.790 2.970; C -2.127 -2.728 3.972; C -0.820 -3.204 4.100; C 0.181 -2.744 3.225; C -0.103 -1.808 2.219; O 0.821 -1.346 1.369; H -3.456 -1.410 2.863; H -2.913 -3.079 4.646; H -0.570 -3.934 4.876; H 1.208 -3.111 3.318; O -0.250 2.432 0.345; H -0.043 2.725 1.246; H 0.624 2.308 -0.104", "forms_compared_with_outer_waters": {"about": "Each is from its own search, and as DFT left it. Their free energies are by ωB97M-V and the learned potential's vibrations, and are unsure by about 10 kJ/mol. ", "forms": [{"form": "[Mn(C₆H₄O₂)₂(H₂O)]²⁻", "spin": "sextet", "shape": "trigonal bipyramidal", "donors": {"phenolic O of C₆H₄O₂": 4, "H₂O": 1}, "free_energy_kJ_per_mol": 0}, {"form": "[Mn(C₆H₄O₂)₂(H₂O)]²⁻", "spin": "sextet", "shape": "square pyramidal", "donors": {"phenolic O of C₆H₄O₂": 4, "H₂O": 1}, "free_energy_kJ_per_mol": 10}, {"form": "[Mn(C₆H₄O₂)₂(H₂O)₂]²⁻", "spin": "sextet", "shape": "octahedral", "donors": {"phenolic O of C₆H₄O₂": 4, "H₂O": 2}, "free_energy_kJ_per_mol": 12}, {"form": "[Mn(C₆H₄O₂)₂]²⁻", "spin": "sextet", "shape": "tetrahedral", "donors": {"phenolic O of C₆H₄O₂": 4}, "free_energy_kJ_per_mol": 30}]}, "its_clusters_with_outer_waters": [{"hydrogen_bonds_given_to_the_outer_waters": 2, "hydrogen_bonds_taken_from_them": 9, "ωB97M-V_charge_on_them_e": -0.66, "B3LYP-D4_bonds_to_the_centre_Å": {"phenolic O of C₆H₄O₂": [2.115, 2.125, 2.158, 2.159], "H₂O": [2.206]}, "ωB97M-V_chemical_potential_less_that_with_no_outer_waters_kJ_per_mol": -86.9}], "the_first_cluster's_B3LYP-D4_atoms_Å": "Mn 0.000 0.000 0.000; O -0.649 -0.069 -2.012; C 0.288 0.306 -2.902; C 0.047 0.359 -4.281; C 1.059 0.753 -5.172; C 2.322 1.096 -4.684; C 2.579 1.045 -3.304; C 1.581 0.652 -2.402; O 1.777 0.591 -1.075; H -0.947 0.089 -4.650; H 0.852 0.790 -6.245; H 3.115 1.404 -5.372; H 3.565 1.313 -2.912; O -1.752 -0.913 0.869; C -1.441 -1.940 1.681; C -2.415 -2.738 2.300; C -2.046 -3.804 3.135; C -0.695 -4.078 3.362; C 0.291 -3.283 2.756; C -0.063 -2.218 1.918; O 0.854 -1.424 1.326; H -3.470 -2.514 2.119; H -2.820 -4.416 3.607; H -0.400 -4.906 4.012; H 1.352 -3.481 2.931; O -0.151 2.009 0.899; H -0.320 1.990 1.873; H 0.720 2.468 0.762; O 0.570 -4.257 -1.143; H -0.116 -3.620 -1.447; H 1.283 -3.723 -0.736; O -3.713 -1.563 -0.758; H -4.464 -1.888 -0.241; H -3.008 -1.313 -0.085; O 4.061 -0.362 -0.110; H 3.244 0.029 -0.534; H 3.792 -1.293 0.040; O -3.135 0.882 -2.030; H -2.190 0.573 -2.113; H -3.572 0.103 -1.626; O -0.876 1.661 3.504; H -1.772 1.410 3.146; H -1.018 2.448 4.050; O 2.332 2.851 0.233; H 2.897 2.480 0.950; H 2.212 2.064 -0.367; O -2.739 2.714 0.011; H -1.790 2.588 0.221; H -2.911 2.080 -0.729; O -3.136 0.946 2.194; H -2.670 0.206 1.712; H -3.164 1.651 1.509; O 3.804 1.342 2.088; H 3.958 0.676 1.376; H 3.030 0.988 2.588; O 2.712 -2.837 0.167; H 3.055 -3.475 0.811; H 2.026 -2.295 0.671; O 1.607 0.207 3.344; H 0.794 0.735 3.468; H 1.380 -0.405 2.596; O -1.435 -2.616 -2.189; H -1.113 -1.673 -2.175; H -2.289 -2.554 -1.720"}], "run_times": ["a search by a learned potential (OrbMol-v2, with a cheap continuum), with single points by B3LYP-D4 in C-PCM water in PySCF, 3 runs (3 to 28 atoms): 18 to 1,207 s each on 8 vCPUs (AMD EPYC).", "relaxation of the likeliest forms by B3LYP-D4 in C-PCM water, in PySCF, 4 runs (28 to 37 atoms): 872 to 1,932 s each on 16 vCPUs (AMD EPYC, Intel Xeon).", "a search by a learned potential (OrbMol-v2, with a cheap continuum), with single points and forces by B3LYP-D4 in C-PCM water in PySCF (28 atoms): 777 s on 8 vCPUs (Intel Xeon).", "relaxation of the likeliest forms by B3LYP-D4 in C-PCM water, in PySCF, 2 runs (3 to 12 atoms): 17 to 85 s each on 4 vCPUs (AMD EPYC).", "vibrations by B3LYP-D4 in C-PCM water, in PySCF, 2 runs (3 to 12 atoms): 5 to 221 s each on 4 vCPUs (AMD EPYC).", "def2-TZVPD single points in PySCF, in four functionals in SMD water, and in ωB97M-V also in C-PCM and a vacuum, 6 runs (3 to 25 atoms): 11 to 1,497 s each on 4 vCPUs (AMD EPYC).", "def2-TZVPD single points in PySCF, in four functionals in SMD water, and in ωB97M-V also in C-PCM and a vacuum, 8 runs (25 to 31 atoms): 914 to 1,889 s each on 8 vCPUs (AMD EPYC, Intel Xeon).", "vibrations by B3LYP-D4 in C-PCM water, in PySCF, 4 runs (22 to 25 atoms): 737 to 1,087 s each on 16 vCPUs (AMD EPYC, Intel Xeon).", "a search of outer waters by a learned potential (OrbMol-v2, with a cheap continuum), 8 runs (48 to 67 atoms): 1,015 to 2,225 s each on 32 vCPUs (AMD EPYC).", "relaxation with outer waters by B3LYP-D4 in C-PCM water, in PySCF, 9 runs (61 to 67 atoms): 1,090 to 6,846 s each on 32 vCPUs (AMD EPYC).", "vibrations with outer waters by B3LYP-D4 in C-PCM water, in PySCF, 17 runs (48 to 64 atoms): 985 to 4,822 s each on 32 vCPUs (AMD EPYC, Intel Xeon).", "def2-TZVPD single points in PySCF, in three functionals in SMD water, 2 runs (61 atoms): 1,200 to 2,308 s each on 32 vCPUs (AMD EPYC, Intel Xeon).", "relaxation with outer waters by B3LYP-D4 in C-PCM water, in PySCF, 3 runs (48 atoms): 545 to 1,096 s each on 16 vCPUs (AMD EPYC).", "def2-TZVPD single points in PySCF, in three functionals in SMD water, 3 runs (48 atoms): 778 to 1,150 s each on 16 vCPUs (AMD EPYC, Intel Xeon).", "a search by a learned potential (OrbMol-v2, with a cheap continuum), with single points and forces by B3LYP-D4 in C-PCM water in PySCF (37 atoms): 2,054 s on 16 vCPUs (AMD EPYC).", "a search by a learned potential (OrbMol-v2, with a cheap continuum and a closed-shell stand-in for the centre), with single points and forces by B3LYP-D4 in C-PCM water in PySCF (37 atoms): 1,398 s on 16 vCPUs (AMD EPYC).", "vibrations by B3LYP-D4 in C-PCM water, in PySCF, 2 runs (28 to 31 atoms): 1,020 to 1,026 s each on 32 vCPUs (AMD EPYC).", "a search for forms with more bound waters by a learned potential (OrbMol-v2, with a cheap continuum), with single points by B3LYP-D4 in C-PCM water in PySCF (31 atoms): 149 s on 16 vCPUs (AMD EPYC).", "a search of outer waters by a learned potential (OrbMol-v2, with a cheap continuum), with a closed-shell stand-in for the centre, 4 runs (61 to 67 atoms): 1,374 to 2,388 s each on 32 vCPUs (AMD EPYC).", "def2-TZVPD single points in PySCF, in three functionals in SMD water, 3 runs (64 to 67 atoms): 1,814 to 1,884 s each on 60 vCPUs (Intel Xeon)."]}